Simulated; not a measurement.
{"formula": "La2ZnHfO6", "space_group": "R-3", "property": "spin–orbit splittings at the band edges", "method": {"name": "r²SCAN with spin–orbit coupling", "program": "dft", "known_error": "In our tests on 11 semiconductors with no atom heavier than tellurium, r²SCAN's split-off energies were typically 5% under the measured ones (in Carrier and Wei, arXiv:cond-mat/0403409), while its gaps are usually too narrow, and its spin splittings have had only one test against measurement (Sakano et al., arXiv:1205.3005)."}, "notes": ["The bands, and so the gap, were made self-consistent with spin–orbit coupling, with no atom moved.", "The crystal has an inversion, which with time reversal keeps every level twofold, so no band's spins are split.", "Coordinates of k are in the reciprocal axes of the conventional cell.", "The remaining notes are on the crystal's structure and ground state.", "The gap in r²SCAN is typically 20 to 30% too narrow, by our tests."], "values": {"r²SCAN_gap_without_the_coupling_eV": 4.44, "r²SCAN_gap_with_the_coupling_eV": 4.41, "valence_top_at": "zone-boundary point k = (0.5, 0, 0.5)", "conduction_bottom_at": "zone-boundary point k = (0.5, 0, 0.5)", "valence_spin_splitting_meV": 0, "valence_spin_splitting_coefficient_α_eV_Å": 0, "conduction_spin_splitting_meV": 0, "conduction_spin_splitting_coefficient_α_eV_Å": 0}, "structure": {"cell": {"a": 5.762, "c": 13.77}, "sites": [["La", "6c", 0, 0, 0.2475], ["Zn", "3a", 0, 0, 0], ["Hf", "3b", 0, 0, 0.5], ["O", "18f", 0.0039, 0.4127, 0.2495]], "relaxed_in": "r²SCAN", "starting_structure": "a calculated one from the Alexandria database"}, "ground_state": {"method": "r²SCAN", "program": "dft", "energy_above_hull_meV_per_atom": 50, "magnetic_order": "none"}, "notes_on_the_results": {"notes": ["Without the coupling, neither edge is a threefold level that lies clear of the other bands, so no split-off energy is given."]}, "run_times": {"this_property": ["r²SCAN+SOC single point with band energies (10 atoms, 4×4×4 k-mesh, with a search for the band edges over many further k-points): 8 s on 16 vCPUs (AMD EPYC)."]}}